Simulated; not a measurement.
{"formula": "Nb4GaB2P", "space_group": "P-6m2", "property": "electric field gradients and quadrupole couplings", "method": {"name": "r²SCAN", "program": "dft", "known_error": "In our tests on 74 crystals, 83 quadrupole couplings of various elements lay typically 10% from the measured ones, and within 25% four times in five, though small ones can be far off."}, "notes": ["The gradients are for atoms at rest. Vzz is the tensor's principal value of largest size. A coupling is the size of eQVzz/h, for the isotope's tabulated quadrupole moment Q (Stone, IAEA, INDC(NDS)-0833, 2021). A site's number counts its element's sites in the structure's order.", "At Nb1, Nb2, B and P, a coarser mesh of k-points may change the gradient by up to a quarter, or by 0.04 × 10²¹ V/m² where it is small."], "values": {"sites": {"Nb1": {"Vzz_1e21_V_per_m2": -2.59, "asymmetry": 0.0, "isotope": "93Nb", "quadrupole_coupling_size_MHz": 20.0, "highest_NQR_line_MHz": 3.34}, "Nb2": {"Vzz_1e21_V_per_m2": 2.37, "asymmetry": 0.0, "isotope": "93Nb", "quadrupole_coupling_size_MHz": 18.3, "highest_NQR_line_MHz": 3.05}, "Ga": {"Vzz_1e21_V_per_m2": -13.0, "asymmetry": 0.0, "Vzz_axis": "along c", "isotope": "69Ga", "quadrupole_coupling_size_MHz": 53.9, "highest_NQR_line_MHz": 26.9}, "B": {"Vzz_1e21_V_per_m2": 0.05, "asymmetry": 0.0, "isotope": "11B", "quadrupole_coupling_size_MHz": 0.047, "highest_NQR_line_MHz": 0.023}, "P": {"Vzz_1e21_V_per_m2": -1.22, "asymmetry": 0.0}}}, "structure": {"cell": {"a": 3.289, "c": 12.527}, "sites": [["Nb", "2g", 0, 0, 0.3647], ["Nb", "2h", "1/3", "2/3", 0.1662], ["Ga", "1a", 0, 0, 0], ["B", "2i", "2/3", "1/3", 0.2619], ["P", "1d", "1/3", "2/3", 0.5]], "relaxed_in": "r²SCAN", "starting_structure": "a calculated one from the Open Quantum Materials Database"}, "ground_state": {"method": "r²SCAN", "program": "dft", "energy_above_hull_meV_per_atom": 73, "magnetic_order": "none"}, "notes_on_the_results": {"notes": ["By Löwdin's projections, Ga's p orbital along the axis of Vzz holds 0.92 electrons, and the two across it 0.63 each on average. These counts move charge from anions to cations, so they compare only between sites with like neighbours, and to about 0.03 electron. In our tests such counts followed large changes of a gradient, but not always those of about 10%."]}, "run_times": {"this_property": ["r²SCAN single point with electric field gradients (8 atoms, 4,375 k-points): 13 s on 16 vCPUs (AMD EPYC).", "r²SCAN single point with electric field gradients (8 atoms, 1,805 k-points): 31 s on 4 vCPUs (AMD EPYC).", "r²SCAN single point (8 atoms, 900 k-points): 26 s on 4 vCPUs (AMD EPYC).", "Together these used 7.3 vCPU-minutes."]}}